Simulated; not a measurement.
{"step": "Al(CH3)3F* + TiF3* → Al(CH3)2F* + Ti(CH3)F3*", "face": "Al₃Ti(110)", "about": "Part of a network of reactions for the thermal atomic layer deposition of Al3Ti on itself. The slab was cut from the crystal at rev-vdW-DF2's lattice (a = 3.833, c = 8.610 Å), and is 8.1 Å thick, with its lowest 57% of atoms held and Al outermost. In rev-vdW-DF2 it had the lowest surface energy of 23 endings of 9 low-index faces that aren't polar, each in its smallest cell, at chemical potentials midway between those of the film's equilibria with its two neighbouring solids. In rev-vdW-DF2's tests of this slab with Cl, CO and an adatom, a finer k-mesh than the energies' moved an energy of adsorption by up to 0.03 eV (1.9%), a wider cell (where the site was the same) by 0.007 eV (0.5%), and more held layers by 0.07 eV (4.5%), where the percentages are of those energies' mean size.", "method": "Plane-wave PAW DFT in our DFT code. rev-vdW-DF2 made the structures and vibrations, from starts that learned potentials proposed, and r²SCAN+rVV10, optB88-vdW and RPBE are single points on those structures. optB88-vdW is close kin to rev-vdW-DF2, so their agreement shows little, and RPBE has no dispersion, so it binds large fragments too weakly. A star marks what is adsorbed. Each fragment is alone in its cell on a clean face, where a film that grows is crowded and rough. Energies are electronic, with no zero-point energy unless they say so. The slab is Al66Ti18, with its lowest 48 atoms held, in a cell of 1.40 nm² by 27.5 Å, with a dipole correction. Its k-mesh is 2×2 shifted for structures and 3×3 shifted for energies, which are extrapolated from a Gaussian smearing of 0.2 eV. Each energy had a search for lower electronic states. rev-vdW-DF2's also tested for a magnet, and the other methods have spin only where it found one. Wavenumbers are with the slab held still, so by the reduced mass the stretch of a bond to one of its atoms is too low, by up to about half where that atom is much the lighter. Reactants and products are each at their lowest found, and apart, from runs that aren't among those timed here. Atoms count as bonded within 1.22 times the sum of their covalent radii plus 0.1 Å, and hollows of different stacking aren't told apart.", "search": "The learned potential PET-MAD began 18 scans and 40 guesses with the bonds half made, and refined the lowest, which it also tried at 24 other places. Another learned potential climbed from 32 copies of the lowest tops. DFT tried 3 of the lowest paths, and a lower one may exist. Moves between sites and conformers are taken to be faster than the step. One calculator jumped between all these structures, which is the likely cause of any warning on its trajectory's energy.", "known_errors": ["Against 15 barriers of small molecules on Ru, Rh, Ir and NiAl, derived from measurements (three are those of functionals that match molecular beams, one of them RPBE), the mean absolute error was 0.41 eV (46% of the mean size) in rev-vdW-DF2, 0.50 (55%) in r²SCAN+rVV10, 0.35 (39%) in optB88-vdW and 0.16 (18%) in RPBE. On average rev-vdW-DF2 put the 7 from the gas 0.56 eV (77%) too low, the 5 splittings on the surface 0.29 eV (31%) too low and the 3 recombinations 0.28 eV (22%) too high. In rev-vdW-DF2, 29 differences between them of over 0.2 eV (0.87 on average) were 58% off, and 86% had the right sign. So rev-vdW-DF2 missed our pass mark (0.2 eV and 25%, with differences under 50% off and 85% right in sign). RPBE met it. Trends between faces are barely tested. No measured case had a halogen, a precursor or a large ligand, or was on Mo or a silicide.", "In all 26 whole reactions that were checked against tabulated enthalpies (of metal halides, carbonyls and RuO₄), all four methods put the way from the gaseous precursor to the film too far uphill, by a mean 1.6 to 1.9 eV a molecule (47% to 57% of the mean size). Their spread doesn't show this error, and how it's shared among the steps is unknown.", "A random 162 steps were searched again on PET-MAD alone, about three times as hard and from another seed. In rev-vdW-DF2 its top was over 0.1 eV lower (about 14% of a typical barrier) in 24, and that much higher in 11. Only 10 of the lower ones were converged saddles that lead to the products, and those were at most 0.5 eV lower.", "As a test of the program alone, VASP made r²SCAN+rVV10 single points on the same structures for 1099 steps of smaller fragments without spin. Its barriers differed from our DFT code's by a mean 0.004 eV (0.6% of their mean size), and by at most 0.03."], "outcome": "The top is a saddle that was converged on DFT's forces, with a negative curvature along its mode. DFT relaxations from its two sides gave the structures before and after it. Those could stop at 0.05 eV/Å, so either may be a shelf and no true minimum.", "top_above_the_reactants_eV": {"rev-vdW-DF2": 0.13, "r²SCAN+rVV10": 0.26, "optB88-vdW": 0.16, "RPBE": 0.27, "range": "0.14 eV, 68% of their mean size (0.13 eV without RPBE)"}, "reaction_energy_eV": {"rev-vdW-DF2": -1.04, "r²SCAN+rVV10": -1.09, "optB88-vdW": -0.89, "RPBE": -0.64, "range": "0.45 eV, 49% of their mean size (0.20 eV without RPBE)", "signs": "agree"}, "rates": {"about": "By transition-state theory, at kT/h over the highest in free energy of the top and the two sides, with no tunnelling, diffusion or count of equivalent paths. Where two fragments meet, a constant is per site, and is to be multiplied by both coverages. The adsorbate's atoms vibrate harmonically on a rigid slab, with imaginary modes and those under 50 cm⁻¹ raised to that, which understates the entropy of what is loosely bound.", "°C": [200, 300, 400], "forward": {"rev-vdW-DF2_zero_point_change_to_the_top_eV": -0.01, "rev-vdW-DF2_prefactor_over_the_top_at_300_°C_per_s": "2.5e+12", "log10_rate_constant_per_s": {"rev-vdW-DF2": [11.1, 11.4, 11.5], "r²SCAN+rVV10": [9.7, 10.2, 10.5], "optB88-vdW": [10.8, 11.1, 11.3], "RPBE": [9.6, 10.1, 10.5], "range": [1.5, 1.3, 1.0], "range_without_RPBE": [1.4, 1.2, 1.0]}}, "backward": {"rev-vdW-DF2_zero_point_change_to_the_top_eV": -0.02, "rev-vdW-DF2_prefactor_over_the_top_at_300_°C_per_s": "4.1e+13", "log10_rate_constant_per_s": {"rev-vdW-DF2": [1.3, 3.5, 5.1], "r²SCAN+rVV10": [-0.7, 1.9, 3.7], "optB88-vdW": [2.6, 4.5, 5.9], "RPBE": [4.0, 5.8, 7.0], "range": [4.7, 3.9, 3.3], "range_without_RPBE": [3.3, 2.6, 2.2]}}}, "in_rev-vdW-DF2": {"apart": {"Al(CH3)3F*": "F to 1 Al", "TiF3*": "Ti to 4 Al and 1 Ti; F to 1 Al (×3)", "Al(CH3)2F*": "Al to 4 Al and 1 Ti; C to 1 Al; F to 1 Al", "Ti(CH3)F3*": "Ti to 4 Al and 1 Ti; C to 1 Al; F to 1 Al (×3)"}, "along_the_path": {"before": {"eV_against_the_top_on_the_structures_mesh": -0.09, "parting_Al1–C6_Å": 2.02, "forming_C6–Ti15_Å": 4.03, "bonded": "F to 1 Al (×4); Ti to 4 Al and 1 Ti"}, "top": {"eV_against_the_top_on_the_structures_mesh": 0.0, "parting_Al1–C6_Å": 2.14, "forming_C6–Ti15_Å": 3.66, "bonded": "C to 1 Al; F to 1 Al (×4); Ti to 4 Al and 1 Ti"}, "after": {"eV_against_the_top_on_the_structures_mesh": -0.69, "parting_Al1–C6_Å": 3.62, "forming_C6–Ti15_Å": 2.23, "bonded": "Al to 1 Al; C to 1 Al; F to 1 Al (×4); Ti to 4 Al and 1 Ti"}}, "at_the_top": {"bonds_to_the_slab_Å": {"C6–Al(s)": [2.37], "F14–Al(s)": [1.85], "Ti15–Ti(s)": [2.57], "Ti15–Al(s)": [2.8, 2.85, 2.86, 3.03], "F16–Al(s)": [1.92], "F17–Al(s)": [1.87], "F18–Al(s)": [1.92]}, "own_bonds_Å": {"Al1–C2": 1.97, "Al1–C6": 2.14, "Al1–C10": 1.96, "Al1–F14": 1.85, "Ti15–F16": 1.98, "Ti15–F17": 2.0, "Ti15–F18": 1.97}, "bader_charge_e": -2.24, "bader_charges_e": {"Al1": 2.33, "C2": -0.71, "C6": -0.83, "C10": -0.71, "F14": -0.96, "Ti15": 1.17, "F16": -0.85, "F17": -0.85, "F18": -0.85}, "work_function_eV": {"clean": 4.3, "with_it": 4.47}, "d_band_centre_of_the_bonded_atoms_when_clean_eV": 1.23, "largest_move_of_a_slab_atom_Å": 0.18, "wavenumbers_cm-1": "223i 3i 64 67 86 104 108 112 117 125 134 140 151 155 188 190 196 210 228 255 269 271 279 316 419 427 476 486 518 564 588 603 671 679 703 794 864 1187 1190 1291 1322 1398 1402 1406 1408 2907 2922 2926 2973 2990 2990 2996 3103 3126", "structure_Å": "Al1 0.00 0.00 3.43; C2 -1.86 -0.19 4.02; H3 -2.57 -0.08 3.18; H4 -2.15 0.56 4.78; H5 -2.06 -1.18 4.47; C6 0.19 1.80 2.30; H7 0.17 2.62 3.01; H8 1.15 1.46 1.90; H9 -0.75 1.50 1.82; C10 1.60 -0.30 4.53; H11 2.52 -0.18 3.94; H12 1.66 0.40 5.38; H13 1.60 -1.32 4.95; F14 0.17 -1.17 2.01; Ti15 1.59 5.03 1.32; F16 2.72 3.50 1.85; F17 2.85 6.50 1.82; F18 0.17 6.30 1.83; Al(s) 0.05 2.72 0.12; Al(s) 0.12 -1.45 0.17; Ti(s) 1.48 4.94 -1.25; Al(s) 2.92 7.16 0.07; Al(s) 0.05 7.09 0.08; Al(s) 2.89 2.82 0.06"}}, "doubts": ["Some of these results are doubtful; see the notes after them."], "notes_on_the_results": {"doubts": ["TiF3* has a moment in r²SCAN+rVV10 that differs from rev-vdW-DF2's by over 2 μB, so that energy may include the slab's own magnetism."]}, "run_times": ["a search for a fragment's poses with the learned potential PET-MAD (98 atoms): 781 s on 16 vCPUs (AMD EPYC).", "a search for a step's saddles with the learned potential PET-MAD (102 atoms): 2,061 s on 16 vCPUs (Intel Xeon).", "rev-vdW-DF2 search for a saddle and its ends in our DFT code, with the learned potential PET-MAD choosing the steps, 2 runs (102 atoms): 936 to 983 s each on 16 vCPUs (AMD EPYC).", "rev-vdW-DF2 relaxation of a slab in our DFT code (84 atoms): 22 s on 16 vCPUs (AMD EPYC).", "rev-vdW-DF2 single point on a slab in our DFT code, with a search for lower electronic states, 3 runs (84 to 102 atoms): 15 to 343 s each on 16 vCPUs (AMD EPYC).", "r²SCAN+rVV10 single point on a slab in our DFT code, with a search for lower electronic states, 2 runs (84 to 102 atoms): 85 to 222 s each on 16 vCPUs (AMD EPYC, Intel Xeon).", "optB88-vdW single point on a slab in our DFT code, with a search for lower electronic states, 2 runs (84 to 102 atoms): 29 to 65 s each on 16 vCPUs (AMD EPYC).", "RPBE single point on a slab in our DFT code, with a search for lower electronic states, 2 runs (84 to 102 atoms): 21 to 57 s each on 16 vCPUs (AMD EPYC, Intel Xeon).", "searches for saddles and their ends with a learned potential, and not DFT (102 atoms): 9 s on one shared H100.", "rev-vdW-DF2 force constants of an adsorbate by finite differences in our DFT code, 3 runs (102 atoms): 456 to 938 s each on 16 vCPUs (AMD EPYC, Intel Xeon)."]}